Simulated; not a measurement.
{"formula": "C11H9F3N4O2", "space_group": "P-1", "property": "electric field gradients and quadrupole couplings", "method": {"name": "r²SCAN+rVV10", "program": "dft", "known_error": "In our tests on 74 crystals, 83 quadrupole couplings of various elements lay typically 10% from the measured ones, and within 25% four times in five, though small ones can be far off."}, "notes": ["The gradients are for atoms at rest. Vzz is the tensor's principal value of largest size. A coupling is the size of eQVzz/h, for the isotope's tabulated quadrupole moment Q (Stone, IAEA, INDC(NDS)-0833, 2021). A site's number counts its element's sites in the structure's order.", "Our tests had no ²H, and no ¹⁴N in a molecule. Where water or a CH₃, NH₃ or NH₄ group turns, a measured coupling is an average, and can be far smaller."], "caution": "Some of these results are doubtful; see the notes after them.", "values": {"sites": {"C1": {"Vzz_1e21_V_per_m2": -0.99, "asymmetry": 0.72}, "C2": {"Vzz_1e21_V_per_m2": 3.48, "asymmetry": 0.15}, "C3": {"Vzz_1e21_V_per_m2": -1.7, "asymmetry": 0.5}, "C4": {"Vzz_1e21_V_per_m2": 2.16, "asymmetry": 0.72}, "C5": {"Vzz_1e21_V_per_m2": -2.46, "asymmetry": 0.76}, "C6": {"Vzz_1e21_V_per_m2": -1.45, "asymmetry": 0.41}, "C7": {"Vzz_1e21_V_per_m2": -4.1, "asymmetry": 0.02}, "C8": {"Vzz_1e21_V_per_m2": -2.43, "asymmetry": 0.24}, "C9": {"Vzz_1e21_V_per_m2": 3.47, "asymmetry": 0.31}, "C10": {"Vzz_1e21_V_per_m2": 2.68, "asymmetry": 0.42}, "C11": {"Vzz_1e21_V_per_m2": 1.07, "asymmetry": 0.13}, "H1": {"Vzz_1e21_V_per_m2": 2.86, "asymmetry": 0.08, "isotope": "2H", "quadrupole_coupling_size_MHz": 0.198, "highest_NQR_line_MHz": 0.152}, "H2": {"Vzz_1e21_V_per_m2": 2.83, "asymmetry": 0.06, "isotope": "2H", "quadrupole_coupling_size_MHz": 0.196, "highest_NQR_line_MHz": 0.15}, "H3": {"Vzz_1e21_V_per_m2": 2.94, "asymmetry": 0.08, "isotope": "2H", "quadrupole_coupling_size_MHz": 0.203, "highest_NQR_line_MHz": 0.156}, "H4": {"Vzz_1e21_V_per_m2": 3.14, "asymmetry": 0.18, "isotope": "2H", "quadrupole_coupling_size_MHz": 0.217, "highest_NQR_line_MHz": 0.173}, "H5": {"Vzz_1e21_V_per_m2": 2.83, "asymmetry": 0.04, "isotope": "2H", "quadrupole_coupling_size_MHz": 0.195, "highest_NQR_line_MHz": 0.148}, "H6": {"Vzz_1e21_V_per_m2": 2.79, "asymmetry": 0.02, "isotope": "2H", "quadrupole_coupling_size_MHz": 0.193, "highest_NQR_line_MHz": 0.146}, "H7": {"Vzz_1e21_V_per_m2": 2.84, "asymmetry": 0.04, "isotope": "2H", "quadrupole_coupling_size_MHz": 0.196, "highest_NQR_line_MHz": 0.149}, "H8": {"Vzz_1e21_V_per_m2": 2.79, "asymmetry": 0.04, "isotope": "2H", "quadrupole_coupling_size_MHz": 0.193, "highest_NQR_line_MHz": 0.147}, "H9": {"Vzz_1e21_V_per_m2": 3.07, "asymmetry": 0.21, "isotope": "2H", "quadrupole_coupling_size_MHz": 0.212, "highest_NQR_line_MHz": 0.171}, "O1": {"Vzz_1e21_V_per_m2": -21.2, "asymmetry": 0.81, "isotope": "17O", "quadrupole_coupling_size_MHz": 13.1, "highest_NQR_line_MHz": 3.58}, "O2": {"Vzz_1e21_V_per_m2": -20.8, "asymmetry": 0.87, "isotope": "17O", "quadrupole_coupling_size_MHz": 12.9, "highest_NQR_line_MHz": 3.49}, "N1": {"Vzz_1e21_V_per_m2": -6.67, "asymmetry": 0.65, "Vzz_axis": "at 90° to the line to its nearest atom, an H", "isotope": "14N", "quadrupole_coupling_size_MHz": 3.29, "highest_NQR_line_MHz": 3.01}, "N2": {"Vzz_1e21_V_per_m2": 8.36, "asymmetry": 0.65, "Vzz_axis": "at 54° to its shortest bond (to C)", "isotope": "14N", "quadrupole_coupling_size_MHz": 4.13, "highest_NQR_line_MHz": 3.77}, "N3": {"Vzz_1e21_V_per_m2": -6.67, "asymmetry": 0.8, "Vzz_axis": "at 90° to the line to its nearest atom, an H", "isotope": "14N", "quadrupole_coupling_size_MHz": 3.3, "highest_NQR_line_MHz": 3.14}, "N4": {"Vzz_1e21_V_per_m2": -1.84, "asymmetry": 0.78, "Vzz_axis": "at 59° to its shortest bond (to O)", "isotope": "14N", "quadrupole_coupling_size_MHz": 0.909, "highest_NQR_line_MHz": 0.859}, "F1": {"Vzz_1e21_V_per_m2": 27.2, "asymmetry": 0.04}, "F2": {"Vzz_1e21_V_per_m2": 27.3, "asymmetry": 0.05}, "F3": {"Vzz_1e21_V_per_m2": 27.4, "asymmetry": 0.05}}}, "structure": {"cell": {"a": 4.839, "b": 8.542, "c": 13.46, "alpha": 93.08, "beta": 96.93, "gamma": 92.16}, "sites": [["C", "2i", 0.0512, 0.2528, 0.1142], ["C", "2i", 0.0605, 0.1821, 0.686], ["C", "2i", 0.0584, 0.2261, 0.0102], ["C", "2i", 0.06, 0.1892, 0.788], ["C", "2i", 0.1227, 0.7152, 0.1635], ["C", "2i", 0.121, 0.7289, 0.375], ["C", "2i", 0.1178, 0.7412, 0.4856], ["C", "2i", 0.2648, 0.1672, 0.1585], ["C", "2i", 0.305, 0.6362, 0.3318], ["C", "2i", 0.3105, 0.6296, 0.2281], ["C", "2i", 0.3757, 0.1502, 0.2649], ["H", "2i", 0.0854, 0.6732, 0.8487], ["H", "2i", 0.203, 0.1066, 0.6524], ["H", "2i", 0.2013, 0.1213, 0.8342], ["H", "2i", 0.2639, 0.6365, 0.0369], ["H", "2i", 0.2749, 0.2291, 0.3141], ["H", "2i", 0.3409, 0.0306, 0.2872], ["H", "2i", 0.4502, 0.5675, 0.3764], ["H", "2i", 0.4009, 0.8205, 0.7225], ["H", "2i", 0.4579, 0.9771, 0.9153], ["O", "2i", 0.3251, 0.5337, 0.7474], ["O", "2i", 0.4627, 0.4756, 0.8994], ["N", "2i", 0.1186, 0.7061, 0.0626], ["N", "2i", 0.2588, 0.1299, 0.9909], ["N", "2i", 0.3802, 0.0963, 0.0827], ["N", "2i", 0.4822, 0.4658, 0.8081], ["F", "2i", 0.1449, 0.2641, 0.4895], ["F", "2i", 0.2373, 0.8796, 0.5274], ["F", "2i", 0.2541, 0.6269, 0.5325]], "relaxed_in": "r²SCAN+rVV10", "starting_structure": "a measured one from the Crystallography Open Database"}, "ground_state": {"method": "r²SCAN+rVV10", "program": "dft", "energy_above_hull_meV_per_atom": 373, "magnetic_order": "none"}, "notes_on_the_results": {"notes": ["By Löwdin's projections, N1's p orbital along the axis of Vzz holds 1.56 electrons, and the two across it 1.24 each on average; N2's p orbital along the axis of Vzz holds 1.00 electrons, and the two across it 1.42 each on average; N3's p orbital along the axis of Vzz holds 1.52 electrons, and the two across it 1.18 each on average. These counts move charge from anions to cations, so they compare only between sites with like neighbours, and to about 0.03 electron. In our tests such counts followed large changes of a gradient, but not always those of about 10%.", "Where the asymmetry is near 1, Vzz's sign and axis say little.", "The remaining notes are on the crystal's structure and ground state.", "Its volume ends 5% smaller than in the measured structure from which it began. The calculation leaves out thermal and zero-point expansion.", "In our tests on crystals of molecules, so narrow a gap in r²SCAN+rVV10 was typically 25 to 40% narrower than HSE06's, which may itself be too narrow."]}, "run_times": {"this_property": ["r²SCAN+rVV10 single point with electric field gradients (58 atoms, 72 k-points): 46 s on 16 vCPUs (Intel Xeon).", "r²SCAN+rVV10 single point (58 atoms, 72 k-points): 30 s on 16 vCPUs (AMD EPYC).", "Together these used 20 vCPU-minutes."]}}